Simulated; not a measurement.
{"formula": "Ca2Zn2Ga", "space_group": "Immm", "property": "optical response and colour of a metal", "method": {"name": "r²SCAN", "program": "dft", "known_error": "In our tests on 21 metals, its reflectance near 633 nm missed the measured one by 4 percentage points in the median, but by 19 to 28 in copper, TiN and AuAl₂, and in an earlier test by 38 in VN."}, "notes": ["The spectrum is that of independent particles, without local fields or spin–orbit coupling. The free electrons' damping isn't calculated, but taken as 0.1 eV. The transitions between bands are smeared by 0.1 eV, and their lifetimes, which would smooth peaks and dips, are left out.", "A reflectance is a flat surface's at normal incidence, and the colour is that of its mirror reflection in daylight. They and ε are means over polarisations. The film is free-standing and has that mean ε, and the sunlight is AM1.5G. The sphere is far smaller than the wavelength, and a value for a range is a mean over photon energy.", "The lowest plasmon is taken as the first energy at which ε₁ rises through zero with an ε₂ under 2, or under 5 if that zero is sharp. The strongest peak of energy loss can lie far higher. Over 8 eV ε₁ often grazes zero, so the plasmon can be many eV wide, and another zero could have counted. Its energy hasn't been tested against measurement."], "structure": {"cell": {"a": 4.393, "b": 5.365, "c": 9.448}, "sites": [["Ca", "4i", 0, 0, 0.3043], ["Zn", "4g", 0, 0.2608, 0], ["Ga", "2b", 0, 0.5, 0.5]], "relaxed_in": "r²SCAN", "starting_structure": "a calculated one from the Alexandria database"}, "values": {"unscreened_plasma_energy_of_free_electrons_eV": 4.51, "least_unscreened_plasma_energy_over_polarisations_eV": 3.77, "polarisation_of_plasmon_and_onset": "along a", "lowest_plasmon_eV": 11.2, "interband_onset_eV": null, "reflectance_percent": {"450 nm": 59, "550 nm": 68, "633 nm": 66, "650 nm": 66}, "permittivity_at_633_nm": {"ε1": -12, "ε2": 19}, "interband_ε2": {"0.5 eV": 27, "0.75 eV": 33, "1 eV": 23, "1.25 eV": 38, "1.5 eV": 33, "2 eV": 18, "3 eV": 7.4, "5 eV": 5.1}, "plasmonic_quality_−ε1/ε2_at_633_nm": 0.64, "colour_CIELAB": {"L*": 86, "a*": -2, "b*": 8, "C*": 8}, "sunlight_absorbed_by_an_opaque_piece_percent": 37, "daylight_through_a_10_nm_film_percent": 27, "width_of_hyperbolic_range_eV": 0.0, "absorption_of_a_small_sphere_in_water_um2_per_um3": {"400 to 700 nm": 20, "700 to 1350 nm": 4.9}, "mean_interband_ε2_from_800_to_2500_nm": 31}, "ground_state": {"method": "r²SCAN", "program": "dft", "energy_above_hull_meV_per_atom": 24, "magnetic_order": "none"}, "notes_on_the_results": {"notes": ["The free electrons' plasma energy is 4.51 eV (5.1 along a, 4.6 along b and 3.8 along c). The plasmon is given for light polarised along a, where the crystal conducts best. That polarisation's ε₁ first rises through zero at 1.12 eV, but with an ε₂ of 35 that is too damped to count as a plasmon. The lowest zero that is sharp, or has little loss, is the plasmon at 11.20 eV.", "Up to 8 eV, the mean ε₂ of the transitions between bands has local peaks of 33 at 0.7 eV and 36 at 1.3 eV. For light polarised along a, the ε₂ of the transitions between bands is already over 1 at 0.3 eV, the lowest energy that is looked at, so no onset is given. A clear window, in which it stays under 1 just above the plasmon, is looked for only where the plasmon lies under 5 eV.", "At 633 nm, by axis, ε is −16 + 18i along a, −25 + 21i along b and 5.1 + 17i along c. Depending on the polarisation, it reflects 73% along a, 79% along b and 47% along c, a contrast of 32 points.", "The absorption of a small sphere of it in water has no strong, clear peak between 0.5 and 5 eV, but rises to 101 μm² per μm³ by 5 eV. The sphere's plasmon needs ε₁ near −3.5 and a small ε₂.", "From 3.01 eV to 4.02 eV, ε₁ is negative for one polarisation and positive for another, and that is the widest of several such stretches. But to count as hyperbolic it has to be larger in size than ε₂ in both, and no such range is 0.05 eV wide. Within that stretch it comes nearest at 3.68 eV, where ε is −4.5 + 6.2i along a, −4.0 + 3.3i along b and 1.3 + 7.2i along c."]}, "run_times": {"this_property": ["r²SCAN single point with independent-particle optics (5 atoms, 600 k-points, 72 bands, k·p interpolation between the k-points): 72 s on 4 vCPUs (Intel Xeon)."]}}